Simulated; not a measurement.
{"formula": "CoNi2InB", "space_group": "P4/mmm", "property": "Bader charges", "method": {"name": "r²SCAN, with Bader's analysis of the density", "program": "our DFT code", "known_error": "In our tests on over 100 crystals, our DFT code's and VASP's mean charges of an element differed by 0.01 e in the median, and by about 0.3 e at most, in perchlorates, where our DFT code's match a calculation with all the electrons."}, "notes": ["A Bader charge is not an oxidation state: in a salt it's usually smaller, and in an alloy it also counts how the atoms share the space.", "Our own script averages the atoms' charges, and gives any maximum of the density on a bond between two like atoms of a non-metal or metalloid to those atoms.", "Electrons between the atoms, as in an electride, count as an atom's unless the density has a maximum there.", "The remaining notes are on the crystal's structure and ground state.", "r²SCAN puts the magnetic metals Cr, Fe and Co too low in energy beside many of their compounds, so one that has been made can seem unstable, most of all where that element is among its competing phases.", "r²SCAN can give a metal moments that are too large, or that the real one lacks, and can choose the wrong order."], "structure": {"cell": {"a": 3.885, "c": 3.852}, "sites": [["Co", "1a", 0, 0, 0], ["Ni", "2e", 0, 0.5, 0.5], ["In", "1c", 0.5, 0.5, 0], ["B", "1b", 0, 0, 0.5]], "relaxed_in": "r²SCAN", "starting_structure": "a calculated one from the Alexandria database"}, "values": {"mean_charges_e": {"Co": 0.03, "Ni": -0.09, "In": 0.59, "B": -0.44}, "mean_basin_volumes_Å3": {"Co": 11.6, "Ni": 11.7, "In": 15.7, "B": 7.5}}, "ground_state": {"method": "r²SCAN", "program": "our DFT code", "energy_above_hull_meV_per_atom": 107, "magnetic_order": "antiferromagnetic"}, "run_times": {"this_property": ["Our DFT code, r²SCAN single point with Bader charges (10 atoms, 9×9×9 k-mesh, spin-polarised): 57 s on 4 vCPUs (Intel Xeon)."]}}